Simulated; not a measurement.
{"formula": "TlAgReCl6", "space_group": "P-31c", "property": "magnetic ground state among collinear orders", "method": {"name": "r²SCAN+rVV10", "program": "dft", "known_error": "On insulators without a U in our tests, it told rightly whether a magnet has a net moment or is an antiferromagnet in 124 of 135, missed measured ordered moments by 0.4 μB on average, and gave an order to 9 of 22 that really have none. Its competing phases and elements may have used any of our builds. Put on one zero, their energies agreed within 0.13 meV per atom in nine of ten, but about one magnetic run in fifty ended in another state."}, "notes": ["The moments are spins alone, and a site's is that within a sphere whose radius is about 0.4 of its atom's shortest bond. That holds only a third to three quarters of a 4d or 5d ion's spin.", "The values with spin–orbit coupling rest on a further run, with no atom moved and the spins started along c. All the others leave it out.", "Without a U, the gap in r²SCAN+rVV10 of a compound with moments on an open d shell can be several times too narrow.", "With spin–orbit coupling a gap in r²SCAN+rVV10 is usually too narrow, so it needn't be nearer the real one than the gap without.", "The magnetic orders were compared without spin–orbit coupling, which is strong on Re, and can change which is lowest."], "caution": "Some of these results are doubtful; see the notes after them.", "structure": {"cell": {"a": 6.792, "c": 12.683}, "sites": [["Tl", "2b", 0, 0, 0], ["Ag", "2c", "1/3", "2/3", 0.25], ["Re", "2d", "2/3", "1/3", 0.25], ["Cl", "12i", 0.0414, 0.3932, 0.6418]], "relaxed_in": "r²SCAN+rVV10", "starting_structure": "a calculated one from the Alexandria database"}, "values": {"magnetic_order": "antiferromagnetic", "kind_of_order_is_decided_in_this_method": true, "net_moment_μB_per_formula_unit": 0.0, "site_moments_μB": {"Re": [1.79, -1.79], "Cl": [0.05, -0.05]}, "with_spin_orbit": {"sizes_of_spin_moments_μB": {"Re": 1.74}}, "without_it_on_the_same_k_points": {"sizes_of_spin_moments_μB": {"Re": 1.79}}, "list_of_orders": [{"order": "the ground state's order (spins opposed in 2/3 of the Re–Re pairs at 6.79 Å and 1/3 at 7.46 Å)", "energy_meV_per_magnetic_atom": -12.6}, {"order": "spins opposed in 2/3 of the Re–Re pairs at 6.79 Å and half at 7.46 Å", "energy_meV_per_magnetic_atom": -12.0}, {"order": "spins opposed in 2/3 of the Re–Re pairs at 6.79 Å and 2/3 at 7.46 Å", "energy_meV_per_magnetic_atom": -11.5}, {"order": "spins opposed in none of the Re–Re pairs at 6.79 Å and all at 7.46 Å", "energy_meV_per_magnetic_atom": -6.6}, {"order": "parallel spins", "energy_meV_per_magnetic_atom": 0}]}, "ground_state": {"method": "r²SCAN+rVV10", "program": "dft", "energy_above_hull_meV_per_atom": 65}, "notes_on_the_results": {"notes": ["By their coarse meshes of k-points, the list's energies can be several meV off.", "Spins are opposed in 2/3 of the Re–Re pairs at 6.79 Å and in 1/3 at 7.46 Å. The spins form (100) layers 2.0 to 3.9 Å apart, two up and two down. With its spins parallel, the net moment is 3.00 μB per formula unit, which counts the spin outside the spheres too.", "This is the lowest state found from seven collinear starts. The list's distances and energies, per Re, are from rougher runs with fewer k-points, on the structure relaxed from parallel spins. With the two compared states relaxed and with the full k-points, this state lies 12.7 meV per Re below parallel spins. The list leaves out further states, from −3.3 up.", "The ground state's band edges weren't searched for again with spin–orbit coupling, so its gap with that may be too wide."]}}